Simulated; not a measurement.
{"formula": "Sr2Fe2Si2C", "space_group": "C2/m", "property": "magnetic moments under pressure", "method": {"name": "r²SCAN, from cells of slightly less and more volume with the shape and atoms relaxed, at 0 K", "program": "dft", "known_error": "In our tests of r²SCAN on three strongly magnetic metals, the net moment's fall with pressure was within 12% of the measured one in two of them, but three times too small in YFe₂, and in 29 crystals whose d ln m/d ln V was 1 or more, another meta-GGA found no magnetic order in half, and typically differed by a factor of two in the rest."}, "notes": ["The remaining notes are on the crystal's structure and ground state.", "r²SCAN puts the magnetic metals Cr, Fe and Co too low in energy beside many of their compounds, so one that has been made can seem unstable, most of all where that element is among its competing phases.", "r²SCAN can give a metal moments that are too large, or that the real one lacks, and can choose the wrong order."], "structure": {"cell": {"a": 11.116, "b": 4.065, "c": 7.305, "beta": 127.08}, "sites": [["Sr", "4i", 0.4416, 0, 0.6931], ["Fe", "4i", 0.1855, 0, 0.0775], ["Si", "4i", 0.2001, 0, 0.7766], ["C", "2a", 0, 0, 0]], "relaxed_in": "r²SCAN", "starting_structure": "a calculated one, made by putting other elements into a structure from the Materials Project or the Crystallography Open Database and relaxing it with the learned potential PET-OMat"}, "values": {"log_moment_slope_with_log_volume": 3.64, "hydrostatic_bulk_modulus_GPa": 52.0}, "ground_state": {"method": "r²SCAN", "program": "dft", "energy_above_hull_meV_per_atom": 106, "magnetic_order": "antiferromagnetic"}, "notes_on_the_results": {"notes": ["With 2% less and more volume (steps of 0.02 in ln V), and the shape and atoms relaxed, in the same magnetic order, the pressure changes by +1.09 and −0.99 GPa, which is a bulk modulus of 52.0 GPa. Each 1% of volume changes a by 0.31%, b by 0.22% and c by 0.28%, and the angles too.", "The integral of the spin density's size, which is 0.52 μB per atom, changes by −7.54% when squeezed and by +7.04% when stretched, so d ln m/d ln V is 3.64."]}, "run_times": {"this_property": ["r²SCAN relaxation in a fixed cell, 7 runs (7 atoms, 672 k-points, spin-polarised): from 44 s (2 steps) to 95 s (4 steps) on 16 vCPUs (Intel Xeon), summing to 8.2 min."]}}